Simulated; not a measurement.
{"formula": "Nb5Ge2As", "space_group": "I4/mcm", "property": "orbital make-up of the electronic states", "method": {"name": "r²SCAN, with Löwdin's projections of the states", "program": "our DFT code", "known_error": "In our tests on 61 crystals, our DFT code and VASP agreed within 0.05 eV on a centre and 1 point on a share nine times in ten, but another choice of orbitals often changes a share by 10 to 60% of itself, and typically moves a centre by 0.1 eV, or by 0.3 for an early metal's d and 0.7 for a metal's p."}, "notes": ["Our DFT code projects the states on free atoms' orbitals, made orthogonal by Löwdin's method, and our own script averages over energy, so counts and shares are approximate.", "A shell's centre is the mean energy of the middle 80% of its filled states, over all its element's atoms, and its marks are the means around their 10% and 90% points. Its count includes its share of the bonds, so a formally empty shell has one too.", "Energies are from the Fermi level, and states are counted down to −17 eV. A shell may have gaps between its marks, so its centre is a mean and needn't be a level. Weight in a distant band can pull a mark far out, and the centre too.", "Densities of states are of both spins, and are converged to about 5%, except beside narrow peaks and in dips. Those at the Fermi level are averaged over about 0.1 eV, so beside a steep edge they take in its tail.", "The rest of the states lies in shells that aren't named, such as most elements' outer s, or in no orbital, as between the atoms. Most metals' empty p shells aren't projected on, so their neighbours' counts and shares take in part of that weight."], "structure": {"cell": {"a": 6.671, "c": 12.024}, "sites": [["Nb", "4c", 0, 0, 0], ["Nb", "16l", 0.162, 0.662, 0.1521], ["Ge", "8h", 0.3649, 0.8649, 0], ["As", "4a", 0, 0, 0.25]], "relaxed_in": "r²SCAN", "starting_structure": "a calculated one from the Alexandria database"}, "values": {"filled_shells": {"Nb 4d": {"electrons_per_atom": 4.3, "centre_eV": -2.75, "lower_mark_eV": -6.3, "upper_mark_eV": -0.8}, "Ge 4s": {"electrons_per_atom": 1.2, "centre_eV": -10.14, "lower_mark_eV": -11.6, "upper_mark_eV": -6.3}, "Ge 4p": {"electrons_per_atom": 2.8, "centre_eV": -4.22, "lower_mark_eV": -6.9, "upper_mark_eV": -2.1}, "As 4s": {"electrons_per_atom": 1.4, "centre_eV": -12.66, "lower_mark_eV": -13.0, "upper_mark_eV": -10.4}, "As 4p": {"electrons_per_atom": 3.5, "centre_eV": -4.93, "lower_mark_eV": -6.2, "upper_mark_eV": -3.2}}, "states_at_the_fermi_level_per_eV_per_atom": 0.51, "mean_states_per_eV_per_atom_in_ranges_from_the_fermi_level": {"−1.5 to 0 eV": 0.41, "−0.3 to 0 eV": 0.46, "0 to 0.3 eV": 0.55, "0 to 1.5 eV": 0.83}, "shares_at_the_fermi_level_percent": {"Nb 4d": 89, "Ge 4p": 5, "As 4p": 2, "the rest": 3}, "states_at_the_fermi_level_per_eV_per_atom_of_its_element": {"Nb 4d": 0.73, "Ge 4s": 0.006, "Ge 4p": 0.11, "As 4s": 0.012, "As 4p": 0.073}}, "ground_state": {"method": "r²SCAN", "program": "our DFT code", "energy_above_hull_meV_per_atom": 36, "magnetic_order": "none"}, "notes_on_the_results": {"notes": ["Within 1.5 eV of the Fermi level the density of states, per eV and atom and averaged over about 0.1 eV, is highest (1.15) at +1.25 eV. Within 1.5 eV of the Fermi level it is lowest (0.22) at −0.70 eV."]}, "run_times": {"this_property": ["Our DFT code, r²SCAN single point with density of states (16 atoms, 6×6×6 k-mesh, 11×11×11 k-mesh for the density of states): 16 s on 16 vCPUs (AMD EPYC)."]}}